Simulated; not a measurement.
{"formula": "NiNp3O10", "space_group": "P-1", "property": "effective masses", "method": {"name": "r²SCAN without spin–orbit coupling or phonons, as the bare bands' conductivity masses, averaged over each edge's carriers at 300 K", "program": "The DFT code and BoltzTraP2 26.3.1"}, "notes": ["A carrier's mass is the harmonic mean over directions.", "The distance to the next band is the least at one k-point, among the states within 0.1 eV of the edge.", "The moments are held in their order, which a real crystal may have lost at 300 K. Another order, even of nearly the same energy, can halve or double a heavy mass.", "Values are capped at 50 mₑ. A heavier mass is only rough, and the interpolation's noise can make it far too light.", "In reality an actinide's 5f bands are much changed by spin–orbit coupling and by correlation, which are left out, so the figures for any edge that is made of them are only a rough guide.", "The remaining notes are on the crystal's structure and ground state.", "A partly filled 5f shell has several states in r²SCAN, and a calculation can end in one that is up to 0.1 eV per atom above the lowest, with another gap and another ranking of the magnetic orders.", "The ground state's moments on neptunium are the spins alone, without the orbital moments that spin–orbit coupling brings. The real moments on neptunium, and their order, may be quite different, or they may vanish.", "r²SCAN puts the filled 5f levels of neptunium too high and the empty ones too low, so the real gap may be much wider than r²SCAN's, as it was by 1.5 to 2 eV in our tests of three dioxides.", "With spin–orbit coupling a gap in r²SCAN is usually too narrow, so it needn't be nearer the real one than the gap without.", "r²SCAN can choose the wrong magnetic order, or give one to a crystal that really has none."], "caution": "Some of these results are doubtful; see the notes after them.", "values": {"electron_mass_mₑ": 12, "electron_masses_by_direction_mₑ": {"at 2° from c": 5.8, "at 7° from [1−10]": 17, "at 25° from [110]": "over 50"}, "electron_density_of_states_mass_mₑ": 13, "effective_density_of_conduction_states_at_300_K_per_cm3": 1.2e+21, "distance_to_the_next_conduction_band_of_its_spin_eV": 0.0, "hole_mass_mₑ": "over 50", "hole_masses_by_direction_mₑ": {"at 22° from [1−10]": 49, "at 12° from [111]": "over 50", "at 20° from [10−1]": "over 50"}, "hole_density_of_states_mass_mₑ": 22, "effective_density_of_valence_states_at_300_K_per_cm3": 2.6e+21, "distance_to_the_next_valence_band_of_its_spin_eV": 0.03}, "structure": {"cell": {"a": 5.441, "b": 5.498, "c": 7.509, "alpha": 71.04, "beta": 70.43, "gamma": 73.04}, "sites": [["Ni", "1a", 0, 0, 0], ["Np", "1b", 0, 0, 0.5], ["Np", "2i", 0.4762, 0.5493, 0.2273], ["O", "2i", 0.0806, 0.9231, 0.2527], ["O", "2i", 0.2274, 0.3374, 0.347], ["O", "2i", 0.2823, 0.2384, 0.8756], ["O", "2i", 0.3069, 0.6942, 0.959], ["O", "2i", 0.323, 0.7182, 0.5273]], "relaxed_in": "r²SCAN", "starting_structure": "a guess, made by putting other elements into another crystal's structure, and relaxing or resizing it with learned potentials"}, "ground_state": {"method": "r²SCAN", "program": "dft", "energy_above_hull_meV_per_atom": 0, "magnetic_order": "antiferromagnetic"}, "notes_on_the_results": {"notes": ["Electrons: 5.79 mₑ at 2° from c, 16.9 at 7° from [1−10] and 93 at 25° from [110], with a harmonic mean of 12.4. Their density-of-states mass, with all bands and valleys, is 13.1 mₑ. At the edge's own wavevector, the next band of its spin lies 0.11 eV higher. Among the states within 0.1 eV of the edge, that vertical distance falls to zero.", "Holes: 49.3 mₑ at 22° from [1−10], 72 at 12° from [111] and 89 at 20° from [10−1], with a harmonic mean of 66. Their density-of-states mass, with all bands and valleys, is 22.0 mₑ. At the edge's own wavevector, the next band of its spin lies 0.14 eV lower. Among the states within 0.1 eV of the edge, that vertical distance falls to about 0.03 eV.", "HSE06 puts a band edge in another valley, so the masses may differ from these.", "The gap of these bands, 1.24 eV, is well under HSE06's, 2.89, so their edges may be other states than the real ones, or have other shapes.", "The magnetic cell is twice as large as the crystal's primitive cell. That folds the bands, so the next band can be the same one, brought from another wavevector."], "on_the_method": {"known_error": "We have no test on magnets or on bands as narrow as its electrons' and holes', whose masses depend strongly on the functional, and whose real carriers often hop as small polarons."}}, "run_times": {"this_property": ["r²SCAN single point with band energies, 7 runs (28 atoms, 120 k-points, spin-polarised): from 1.7 min (bands at 2 k-points) to 5.8 min (bands at 299 k-points) on 16 vCPUs, summing to 24 min.", "BoltzTraP2, band interpolation and Boltzmann transport (28 atoms, 30 bands, 341 irreducible k-points): 16 s on 4 vCPUs (AMD EPYC).", "Together these used 6.5 vCPU-hours."]}}